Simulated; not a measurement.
{"series": "Capture at the levels of Si_Al–Y_Al in wurtzite AlN", "what_changes": "the charge", "about": "These values are gathered from the members' own records, and the series may have further members that aren't given here. A pair of members is compared in the methods that have both. The methods disagree on it if two put it in opposite orders, each by more than any stated margin, and it's otherwise too close to tell if one is within that margin. Signs are counted likewise. A percentage is null where the mean size is within the margin. Agreement between methods doesn't show that they're right.", "quantities": [{"quantity": "the level above the valence band, in eV", "methods_and_checks": ["DFT, in supercells of 120 to 224 sites, with the screened hybrid HSE06, r²SCAN with 1/ε∞ of exact exchange (DD-r²SCAN), the middle-range hybrid HISS and plain r²SCAN. Each has its own band edges and its own curves, along the line between the two charges' minima. A small v is a vacancy. HSE06's levels passed their lab check, missing 55 measured ones, mostly in Si, Ge and GaN, by 0.13 eV on average (10% of the gap), while HISS's and r²SCAN's failed it. HSE06's differences within a host missed by 0.14 eV, nearly their own mean size, its only three in oxides were about 0.4 eV too shallow, and no gate oxide or silicon nitride was checked."], "members": [{"member": "(+1/0)", "HSE06": 5.22, "DD-r²SCAN": 5.74, "HISS": 5.82, "r²SCAN": 4.6}, {"member": "(0/-1)", "HSE06": 5.36, "DD-r²SCAN": 5.99, "HISS": 5.95, "r²SCAN": 4.85}], "agreement": {"margin": 0.03, "all methods": {"on_each_member's_sign": {"agree": 2, "disagree": 0}, "on_each_pair's_order": {"disagree": 0}}, "DD-r²SCAN against HSE06": {"on_each_member's_sign": {"agree": 2, "disagree": 0}, "on_each_pair's_order": {"disagree": 0}, "mean_difference": 0.575, "mean_absolute_difference_as_percent_of_the_mean_size": 10.9, "mean_absolute_difference_in_changes_between_members_as_percent_of_their_mean_size": 78.6}, "HISS against HSE06": {"on_each_member's_sign": {"agree": 2, "disagree": 0}, "on_each_pair's_order": {"disagree": 0}, "mean_difference": 0.595, "mean_absolute_difference_as_percent_of_the_mean_size": 11.2, "mean_absolute_difference_in_changes_between_members_as_percent_of_their_mean_size": 7.1}, "r²SCAN against HSE06": {"on_each_member's_sign": {"agree": 2, "disagree": 0}, "on_each_pair's_order": {"disagree": 0}, "mean_difference": -0.565, "mean_absolute_difference_as_percent_of_the_mean_size": 10.7, "mean_absolute_difference_in_changes_between_members_as_percent_of_their_mean_size": 78.6}}}, {"quantity": "the mean of the two charges' relaxation energies, in eV", "methods_and_checks": ["DFT, in supercells of 120 to 224 sites, with the screened hybrid HSE06, r²SCAN with 1/ε∞ of exact exchange (DD-r²SCAN), the middle-range hybrid HISS and plain r²SCAN. Each has its own band edges and its own curves, along the line between the two charges' minima. A small v is a vacancy. These missed their lab check: 20 in HSE06, mostly in GaN, were too large by 0.17 eV on average (53% of their mean), as an offset and not a factor, though changes within a host were good to 28%."], "members": [{"member": "(+1/0)", "note": "HSE06's and r²SCAN's rest on an extended curve.", "HSE06": 1.12, "DD-r²SCAN": 1.22, "HISS": 1.19, "r²SCAN": 1.15}, {"member": "(0/-1)", "HSE06": 1.35, "DD-r²SCAN": 1.52, "HISS": 1.64, "r²SCAN": 1.31}], "agreement": {"margin": 0.03, "all methods": {"on_each_member's_sign": {"agree": 2, "disagree": 0}, "on_each_pair's_order": {"disagree": 0}}, "DD-r²SCAN against HSE06": {"on_each_member's_sign": {"agree": 2, "disagree": 0}, "on_each_pair's_order": {"disagree": 0}, "mean_difference": 0.135, "mean_absolute_difference_as_percent_of_the_mean_size": 10.9, "mean_absolute_difference_in_changes_between_members_as_percent_of_their_mean_size": 30.4}, "HISS against HSE06": {"on_each_member's_sign": {"agree": 2, "disagree": 0}, "on_each_pair's_order": {"disagree": 0}, "mean_difference": 0.18, "mean_absolute_difference_as_percent_of_the_mean_size": 14.6, "mean_absolute_difference_in_changes_between_members_as_percent_of_their_mean_size": 95.7}, "r²SCAN against HSE06": {"on_each_member's_sign": {"agree": 2, "disagree": 0}, "on_each_pair's_order": {"disagree": 0}, "mean_difference": -0.005, "mean_absolute_difference_as_percent_of_the_mean_size": 2.8, "mean_absolute_difference_in_changes_between_members_as_percent_of_their_mean_size": 30.4}}}, {"quantity": "the classical barrier to capturing an electron, in eV, where the level is in the gap and the curves give one under 2.5", "methods_and_checks": ["DFT, in supercells of 120 to 224 sites, with the screened hybrid HSE06, r²SCAN with 1/ε∞ of exact exchange (DD-r²SCAN), the middle-range hybrid HISS and plain r²SCAN. Each has its own band edges and its own curves, along the line between the two charges' minima. A small v is a vacancy. These missed their lab check: half of 16 in HSE06 were 0.12 to 2.3 eV where the measured activation energy is under 0.09, so a high one doesn't show that the real capture is slow."], "members": [{"member": "(+1/0)", "note": "DD-r²SCAN's and HISS's rest on an extended curve.", "DD-r²SCAN": 0.01, "HISS": 0.02}, {"member": "(0/-1)"}]}]}